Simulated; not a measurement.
{"formula": "MnZrNbO6", "space_group": "P4_2nm", "property": "magnetic ground state among collinear orders", "method": {"name": "r²SCAN+U (U = 1.7 eV on Mn)", "program": "dft", "known_error": "On oxides and halides with a U in our tests, it told rightly whether a magnet has a net moment or is an antiferromagnet in 158 of 184, missed measured ordered moments by 0.3 μB on average, and gave an order to 10 of 11 that really have none. Its competing phases and elements may have used one too. Put on one zero, their energies agreed within 0.13 meV per atom in nine of ten, but about one magnetic run in fifty ended in another state."}, "notes": ["The moments are spins alone, and a site's is that within a sphere whose radius is about 0.4 of its atom's shortest bond.", "In our tests on oxides, the gap in r²SCAN with a U missed measured ones by 0.5 eV on average, and was about as often too wide as too narrow."], "caution": "Some of these results are doubtful; see the notes after them.", "values": {"magnetic_order": "antiferromagnetic", "kind_of_order_is_decided_in_this_method": true, "net_moment_μB_per_formula_unit": 0.0, "site_moments_μB": {"Mn": [3.39, -3.39]}, "list_of_orders": [{"order": "the ground state's order (spins opposed in half of the Mn–Mn pairs at 4.80 Å and half at 5.72 Å)", "energy_meV_per_magnetic_atom": -8.6}, {"order": "spins opposed in all of the Mn–Mn pairs at 4.80 Å and half at 5.72 Å", "energy_meV_per_magnetic_atom": -0.5}, {"order": "parallel spins", "energy_meV_per_magnetic_atom": 0}, {"order": "spins opposed in none of the Mn–Mn pairs at 4.80 Å and half at 5.72 Å", "energy_meV_per_magnetic_atom": 1.1}]}, "structure": {"cell": {"a": 4.797, "c": 9.214}, "sites": [["Mn", "2a", 0, 0, 0], ["Zr", "2a", 0, 0, 0.3322], ["Nb", "2a", 0, 0, 0.6651], ["O", "4c", 0.1869, 0.1869, 0.8386], ["O", "4c", 0.1896, 0.1896, 0.5119], ["O", "4c", 0.1986, 0.1986, 0.1613]], "relaxed_in": "r²SCAN+U (U = 1.7 eV on Mn)", "starting_structure": "a calculated one from the Alexandria database"}, "ground_state": {"method": "r²SCAN+U", "program": "dft", "energy_above_hull_meV_per_atom": 55}, "notes_on_the_results": {"notes": ["By their coarse meshes of k-points, the list's energies can be several meV off.", "Spins are opposed in half of the Mn–Mn pairs at 4.80 Å and in half at 5.72 Å. The spins form (100) layers 2.4 Å apart, two up and two down.", "This is the lowest state found from seven collinear starts. The list's distances and energies, per Mn, are from rougher runs with fewer k-points, on the structure relaxed from parallel spins. With the full k-points, and relaxed only where that promised a gain, this state lies 8.7 meV per Mn below parallel spins. Relaxing this order promised next to no gain, so its structure is the one to which the parallel start relaxed. The list leaves out further states, from +2.4 up.", "The electrons with a U may settle in several states, and this is the lowest that a search found in this cell."]}}